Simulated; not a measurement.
{"formula": "Rb3Tl3GeO8", "space_group": "R-3m", "property": "effective masses", "method": {"name": "r²SCAN without spin–orbit coupling or phonons, as the bare bands' conductivity masses, averaged over each edge's carriers at 300 K", "program": "The DFT code and BoltzTraP2 26.3.1"}, "notes": ["A carrier's mass is the harmonic mean over directions.", "The distance to the next band is the least at one k-point, among the states within 0.1 eV of the edge.", "Coordinates of k are in the reciprocal axes of the conventional cell.", "The remaining notes are on the crystal's structure and ground state.", "The gap in r²SCAN is typically 20 to 30% too narrow, by our tests."], "caution": "Some of these results are doubtful; see the notes after them.", "structure": {"cell": {"a": 6.647, "c": 19.668}, "sites": [["Rb", "9d", 0.5, 0, 0.5], ["Tl", "9e", 0.5, 0, 0], ["Ge", "3a", 0, 0, 0], ["O", "6c", 0, 0, 0.2733], ["O", "18h", 0.1428, 0.8572, 0.0548]], "relaxed_in": "r²SCAN", "starting_structure": "a calculated one from the Alexandria database"}, "values": {"electron_mass_mₑ": 0.33, "electron_masses_by_direction_mₑ": {"in the ab plane": 0.29, "along c": 0.46}, "electron_density_of_states_mass_mₑ": 0.33, "effective_density_of_conduction_states_at_300_K_per_cm3": 4.7e+18, "conduction_bottom_at": "Γ", "distance_to_the_next_conduction_band_eV": 2.22, "hole_mass_mₑ": 2.0, "hole_masses_by_direction_mₑ": {"in the ab plane": 1.6, "along c": 5.0}, "hole_density_of_states_mass_mₑ": 2.4, "effective_density_of_valence_states_at_300_K_per_cm3": 9.3e+19, "valence_top_at": "zone-boundary point k = (0, 0, 1.5)", "distance_to_the_next_valence_band_eV": 0.02}, "ground_state": {"method": "r²SCAN", "program": "dft", "energy_above_hull_meV_per_atom": 76, "magnetic_order": "none"}, "notes_on_the_results": {"notes": ["The gap of these bands, 1.21 eV, is well under HSE06's with spin–orbit coupling, 2.06, so a light band's mass is probably too light."], "on_the_method": {"known_error": "These bands' gap is far from HSE06's, which our tests don't cover, and a light band's mass can then be off by a factor of two or more."}}, "run_times": {"this_property": ["r²SCAN single point with band energies, 2 runs (15 atoms, 50 k-points): 11 s (bands at 34 k-points) and 13 s (bands at 32 k-points) on 4 vCPUs (Intel Xeon).", "r²SCAN single point with band energies, 4 runs (15 atoms, 50 k-points): from 10 s (bands at 190 k-points) to 33 s (bands at 320 k-points) on 16 vCPUs (Intel Xeon), summing to 85 s.", "BoltzTraP2, band interpolation and Boltzmann transport (15 atoms, 4 bands, 422 irreducible k-points): 19 s on 4 vCPUs (AMD EPYC).", "Together these used 26 vCPU-minutes."]}}